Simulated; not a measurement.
{"formula": "Sr2Pd7ZnP3", "space_group": "I-4m2", "property": "electric field gradients and quadrupole couplings", "method": {"name": "r²SCAN", "program": "dft", "known_error": "In our tests on 74 crystals, 83 quadrupole couplings of various elements lay typically 10% from the measured ones, and within 25% four times in five, though small ones can be far off."}, "caution": "Some of these results are doubtful; see the notes after them.", "values": {"sites": null}, "structure": {"cell": {"a": 4.177, "c": 26.049}, "sites": [["Sr", "4e", 0, 0, 0.3381], ["Pd", "2a", 0, 0, 0], ["Pd", "4e", 0, 0, 0.2081], ["Pd", "4f", 0, 0.5, 0.0671], ["Pd", "4f", 0, 0.5, 0.5679], ["Zn", "2b", 0, 0, 0.5], ["P", "2c", 0, 0.5, 0.25], ["P", "4e", 0, 0, 0.1159]], "relaxed_in": "r²SCAN", "starting_structure": "a calculated one, made by putting other elements into a structure from the Materials Project or the Crystallography Open Database and relaxing it with the learned potential PET-OMat"}, "ground_state": {"method": "r²SCAN", "program": "dft", "energy_above_hull_meV_per_atom": 15, "magnetic_order": "none"}, "notes_on_the_results": {"notes": ["The gradients are for atoms at rest. Vzz is the tensor's principal value of largest size, in 10²¹ V/m², and η its asymmetry. C_Q is the size of eQVzz/h, for ⁶⁷Zn, which has spin 5/2 and Q = +122 mb (Stone, IAEA, INDC(NDS)-0833, 2021). A site's number counts its element's sites in the structure's order. None is given as a value, since a gradient at Zn didn't settle.", "The gradient at Zn didn't settle, since its Vzz of about +0.16 changes by 0.08 on a coarser mesh of k-points.", "Vzz at other sites: Sr +2.74, Pd1 +1.42, Pd2 +11.7, Pd3 −2.81, Pd4 +2.70 (with η = 0.95, so of unsure sign), P1 +2.23, P2 −0.43. Vzz at Pd is unsure, since it's what is left of large parts that cancel, on which our codes have disagreed.", "At another element's site that isn't called unsure, a coarser mesh of k-points may change the gradient by up to a quarter, or by 0.04 × 10²¹ V/m² where it is small."]}, "run_times": {"this_property": ["r²SCAN single point with electric field gradients (13 atoms, 1,125 k-points): 25 s on 16 vCPUs (AMD EPYC).", "r²SCAN single point with electric field gradients (13 atoms, 400 k-points): 38 s on 4 vCPUs (AMD EPYC).", "Together these used 9.2 vCPU-minutes."]}}